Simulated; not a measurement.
{"formula": "AgNiS2", "space_group": "R-3m", "property": "optical response and colour of a metal", "method": {"name": "r²SCAN", "program": "dft", "known_error": "In our tests on 21 metals, its reflectance near 633 nm missed the measured one by 4 percentage points in the median, but by 19 to 28 in copper, TiN and AuAl₂, and in an earlier test by 38 in VN."}, "notes": ["The spectrum is that of independent particles, without local fields or spin–orbit coupling. The free electrons' damping isn't calculated, but taken as 0.1 eV. The transitions between bands are smeared by 0.1 eV, and their lifetimes, which would smooth peaks and dips, are left out.", "A reflectance is a flat surface's at normal incidence, and the colour is that of its mirror reflection in daylight. They and ε are means over polarisations. The film is free-standing and has that mean ε, and the sunlight is AM1.5G. The sphere is far smaller than the wavelength, and a value for a range is a mean over photon energy. The dip is the lowest clear local minimum from 390 to 750 nm, and its place is only rough.", "r²SCAN puts the filled d bands of Ag too high, so any transitions from them begin too low, in a true metal by some tenths of an eV. These are the figures of the magnetic order that is given, and can change much with that order. The plasma energy and colour can be far off if the moments are false.", "The lowest plasmon is taken as the first energy at which ε₁ rises through zero with an ε₂ under 2, or under 5 if that zero is sharp. The strongest peak of energy loss can lie far higher. Over 8 eV ε₁ often grazes zero, so the plasmon can be many eV wide, and another zero could have counted. Its energy hasn't been tested against measurement.", "The remaining notes are on the crystal's structure and ground state.", "Without a U, r²SCAN can turn an insulating sulfide or selenide with moments into a metal, as r²SCAN did GaV₄S₈ in our tests, though most such metals had no gap in HSE06 either.", "r²SCAN can give a metal moments that are too large, or that the real one lacks, and can choose the wrong order."], "caution": "The crystal's structure or ground state is in some doubt; see the notes after the results.", "structure": {"cell": {"a": 3.388, "c": 21.485}, "sites": [["Ag", "3a", 0, 0, 0], ["Ni", "3b", 0, 0, 0.5], ["S", "6c", 0, 0, 0.1104]], "relaxed_in": "r²SCAN", "starting_structure": "a calculated one from the Alexandria database"}, "values": {"unscreened_plasma_energy_of_free_electrons_eV": 2.46, "least_unscreened_plasma_energy_over_polarisations_eV": 0.55, "polarisation_of_plasmon_and_onset": "across c", "lowest_plasmon_eV": 18.3, "interband_onset_eV": null, "reflectance_percent": {"450 nm": 43, "550 nm": 38, "633 nm": 34, "650 nm": 32}, "permittivity_at_633_nm": {"ε1": 7.8, "ε2": 8.4}, "dip_in_reflectance": {"wavelength_nm": 670, "reflectance_percent": 32}, "interband_ε2": {"0.5 eV": 24, "0.75 eV": 7.6, "1 eV": 8.5, "1.25 eV": 18, "1.5 eV": 8.6, "2 eV": 8.8, "3 eV": 7.8, "5 eV": 6.4}, "colour_CIELAB": {"L*": 68, "a*": -3, "b*": -5, "C*": 6}, "sunlight_absorbed_by_an_opaque_piece_percent": 58, "daylight_through_a_10_nm_film_percent": 37, "width_of_hyperbolic_range_eV": 0.24, "absorption_of_a_small_sphere_in_water_um2_per_um3": {"400 to 700 nm": 16, "700 to 1350 nm": 8.5}, "mean_interband_ε2_from_800_to_2500_nm": 12}, "ground_state": {"method": "r²SCAN", "program": "dft", "energy_above_hull_meV_per_atom": 43, "magnetic_order": "antiferromagnetic"}, "notes_on_the_results": {"notes": ["The free electrons' plasma energy is 2.46 eV (3.0 across c and 0.5 along c). The plasmon is given for light polarised across c, where the crystal conducts best. That polarisation's ε₁ first rises through zero at 0.95 eV, but with an ε₂ of 8.3 that is too damped to count as a plasmon. The lowest zero that is sharp, or has little loss, is the plasmon at 18.30 eV.", "Up to 8 eV, the mean ε₂ of the transitions between bands has local peaks of 22 at 1.2 eV, 13 at 2.5 eV and 10 at 4.2 eV. For light polarised across c, the ε₂ of the transitions between bands is already over 1 at 0.3 eV, the lowest energy that is looked at, so no onset is given. A clear window, in which it stays under 1 just above the plasmon, is looked for only where the plasmon lies under 5 eV.", "Between 0.5 and 5 eV, a small sphere of it in water absorbs with its most prominent peak at 0.90 eV, where its cross-section for each volume is 8.0 μm² per μm³ and ε is −3.0 + 8.1i for the polarisation that absorbs most. By 5 eV that cross-section has risen further, to 64. The sphere's plasmon needs ε₁ near −3.5 and a small ε₂.", "From 0.56 eV to 0.80 eV the crystal is hyperbolic: ε₁ is negative for one polarisation and positive for another, and in both larger in size than ε₂. The loss matters least at 0.68 eV, where ε is −21 + 15i across c and 24 + 3.9i along c. Its lower end is set by the negative ε₁, and just beyond it ε is −33 + 34i across c. Its upper end is set by the negative ε₁, and just beyond it ε is −9.0 + 9.3i across c.", "The remaining notes are on the crystal's structure and ground state.", "The Ni ions lie on a symmetry axis and, by a rough count from the net moment, may have their d level partly filled, and no run started from a Jahn–Teller distortion that alternates from ion to ion. So r²SCAN could have missed a gap that needs such a distortion, or an order of the orbitals or charges."]}, "run_times": {"this_property": ["r²SCAN single point with independent-particle optics (8 atoms, 1,600 k-points, 103 bands, k·p interpolation between the k-points, spin-polarised): 67 s on 16 vCPUs (Intel Xeon)."]}}